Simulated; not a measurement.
{"formula": "BaLaIn", "space_group": "P4/nmm", "property": "Bader charges", "method": {"name": "r²SCAN, with Bader's analysis of the density", "program": "our DFT code", "known_error": "In our tests on over 100 crystals, our DFT code's and VASP's mean charges of an element differed by 0.01 e in the median, and by about 0.3 e at most, in perchlorates, where our DFT code's match a calculation with all the electrons."}, "notes": ["A Bader charge is not an oxidation state: in a salt it's usually smaller, and in an alloy it also counts how the atoms share the space.", "Our own script averages the atoms' charges, and gives any maximum of the density on a bond between two like atoms of a non-metal or metalloid to those atoms.", "Electrons between the atoms, as in an electride, count as an atom's unless the density has a maximum there."], "caution": "The crystal's structure or ground state is in some doubt; see the notes after the results.", "structure": {"origin_choice": 2, "cell": {"a": 5.358, "c": 8.618}, "sites": [["Ba", "2c", 0.25, 0.25, 0.3641], ["La", "2a", 0.75, 0.25, 0], ["In", "2c", 0.25, 0.25, 0.7708]], "relaxed_in": "r²SCAN", "starting_structure": "a calculated one from the Alexandria database"}, "values": {"mean_charges_e": {"Ba": 1.08, "La": 0.94, "In": -2.03}, "mean_basin_volumes_Å3": {"Ba": 36.4, "La": 31.0, "In": 56.2}}, "ground_state": {"method": "r²SCAN", "program": "our DFT code", "energy_above_hull_meV_per_atom": 21, "magnetic_order": "ferromagnetic", "kind_of_order_is_decided_in_this_method": false}, "notes_on_the_results": {"notes": ["The remaining notes are on the crystal's structure and ground state.", "The magnetic order is undecided, since the lowest states are too close to rank with confidence. DFT often gives a metal weak moments that the real one lacks, so this one's may not be real."]}, "run_times": {"this_property": ["Our DFT code, r²SCAN single point with Bader charges (6 atoms, 384 k-points, spin-polarised): 76 s on 4 vCPUs (AMD EPYC)."]}}